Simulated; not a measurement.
{"formula": "Ba2RuO2Se2", "space_group": "C2/m", "property": "relaxed structure and formation energy", "method": {"name": "r²SCAN", "program": "dft", "known_error": "On compounds other than oxides and halides in our tests, it missed measured formation enthalpies by 0.06 eV per atom and volumes by 1.6% on average. Its competing phases and elements may have used any of our builds. Put on one zero, their energies agreed within 0.13 meV per atom in nine of ten, but about one magnetic run in fifty ended in another state."}, "notes": ["A learned potential took the relaxation's first steps, and DFT finished it. No distortion of lower symmetry was looked for, except any that an order of spins or orbitals brings, so the crystal may be unstable against one.", "The hull is built from a list of measured and predicted phases of these elements, in the same method. Most of those were relaxed by a learned potential and then loosely by DFT, which in a few left the potential's cell as it was.", "In our tests the cohesive energies of 22 transition metals missed by 0.4 eV per atom on average, and a compound carries its elements' errors in proportion.", "The formation energy is relative to bcc Ba, hcp Ru, O₂ molecules and trigonal Se.", "Our list of phases has no other structure of this formula, so none was compared.", "Its gap is called direct or indirect in the zone of the magnetic cell, which is twice as large as the crystal's primitive cell and folds its bands.", "The calculation leaves out spin–orbit coupling, which is strong on Ru, and can change or remove the moments, and with them the order and any gap.", "r²SCAN can choose the wrong magnetic order, or give one to a crystal that really has none."], "caution": "Some of these results are doubtful; see the notes after them.", "structure": {"cell": {"a": 12.358, "b": 4.033, "c": 7.229, "beta": 120.27}, "sites": [["Ba", "4i", 0.19, 0, 0.727], ["Ru", "2a", 0, 0, 0], ["O", "4i", 0.1737, 0, 0.0769], ["Se", "4i", 0.46, 0, 0.7372]], "relaxed_in": "r²SCAN", "before_relaxation": {"source": "a calculated one from the Alexandria database", "space_group": "C2/m", "cell": {"a": 12.49, "b": 4.086, "c": 7.239, "beta": 119.91}, "sites": [["Ba", "4i", 0.1907, 0, 0.7256], ["Ru", "2a", 0, 0, 0], ["O", "4i", 0.1738, 0, 0.0781], ["Se", "4i", 0.4615, 0, 0.7388]]}}, "values": {"formation_energy_eV_per_atom": -1.903, "energy_above_hull_meV_per_atom": 57, "cohesive_energy_eV_per_atom": 4.92, "band_gap_eV": 1.09, "gap_is_direct": false, "least_direct_gap_eV": 1.12, "density_g_per_cm3": 6.04, "volume_Å3_per_atom": 22.23, "magnetic_order": "antiferromagnetic", "kind_of_order_is_decided_in_this_method": true, "net_moment_μB_per_formula_unit": 0.0, "dimensions_of_bonding": 3, "is_polar": false, "nearest_neighbours_Å": {"Ru–O": 1.93, "Ba–O": 2.55, "Ru–Se": 2.64}, "neighbours": {"Ba": "3 O (2 at 2.55 and 1 at 2.64 Å) and 5 Se (1 at 3.30, 2 at 3.52 and 2 at 3.53 Å) [1 more Se at 4.10 Å]", "Ru": "2 O at 1.93 Å (180° apart) and 4 Se at 2.64 Å [RuO₂Se₄ octahedron, angles 80 to 100°]", "O": "1 Ru at 1.93 Å and 3 Ba (2 at 2.55 and 1 at 2.64 Å)", "Se": "2 Ru at 2.64 Å (100° apart) and 5 Ba (1 at 3.30, 2 at 3.52 and 2 at 3.53 Å)"}, "shortest_distances_of_other_pairs_Å": {"Ba–Ru": 3.75, "Ba–Ba": 3.99}, "lowest_mixture_of_other_formulas": [{"formula": "Ba4Ru3O10", "space_group": "Cmce", "share_of_atoms": 0.486, "formation_energy_eV_per_atom": -2.164, "structure_is_from": "the Materials Project"}, {"formula": "BaSe", "space_group": "Fm-3m", "share_of_atoms": 0.343, "formation_energy_eV_per_atom": -2.389, "structure_is_from": "the Materials Project"}, {"formula": "RuSe2", "space_group": "Pa-3", "share_of_atoms": 0.171, "formation_energy_eV_per_atom": -0.524, "structure_is_from": "the Materials Project"}], "energy_above_that_mixture_meV_per_atom": 57}, "notes_on_the_results": {"notes": ["Through its 3 O and 5 Se, Ba shares faces with 3 Ba and 1 Ru, edges with 6 Ba and 3 Ru, and corners with 4 Ba and 4 Ru. Through its 2 O and 4 Se, Ru shares faces with 2 Ba, edges with 6 Ba and 2 Ru, and corners with 8 Ba.", "Without a U, the gap in r²SCAN of a compound with moments on an open d shell can be several times too narrow."]}, "run_times": {"relaxation_and_ground_state": ["The learned potential PET-MAD, first guess at the structure, which DFT may not use (7 atoms): 16 s on 4 vCPUs (AMD EPYC).", "r²SCAN single point, 11 runs: from 7 s (7 atoms, 72 k-points, light settings) to 25 s (7 atoms, 240 k-points, spin-polarised) on 4 vCPUs (AMD EPYC), summing to 2.3 min.", "r²SCAN single point, 4 runs (spin-polarised): from 7 s (14 atoms, 36 k-points, light settings) to 22 s (14 atoms, 144 k-points) on 16 vCPUs (AMD EPYC), summing to 55 s.", "r²SCAN relaxation (7 atoms, 72 k-points, spin-polarised, 5 steps): 10 s on 16 vCPUs (AMD EPYC).", "r²SCAN single point with band energies, 3 runs (14 atoms, 144 k-points, spin-polarised): from 31 s (bands at 76 k-points) to 53 s (bands at 146 k-points) on 16 vCPUs (AMD EPYC), summing to 2.1 min.", "Together these used 62 vCPU-minutes."]}}